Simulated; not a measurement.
{"formula": "Sr3Al2As4", "space_group": "C2/c", "property": "doping limits", "method": {"name": "r²SCAN+rVV10 supercells of the charged native defects, at one k-point, corrected for their size, and set against HSE06's band edges", "program": "VASP 6.6.1, with our DFT code for the band edges and the permittivity, and pydefect 0.10.1 for the correction", "known_error": "Where two crystals' limits differed by 0.75 eV or more, the one with the lower value had reached the higher measured carrier density in 26 of 26 p-type pairs, mostly against three oxides, and 36 of 47 n-type ones, and in wide gaps the limits can be too hopeful by 0.7 eV or more."}, "notes": ["The limits are from vacancies of Sr, Al and As; interstitial Sr, Al and As; the antisites As on Sr, As on Al, Sr on As, Al on Sr and Al on As. Net charges are in brackets, with any spin. With its electrons paired, each is taken at its usual charges, or, if it has none, at growing charges of both signs, up to one that is too great for it, and beyond 4 only as far as its ions' full charges lead. Unpaired electrons are tried where one of those states has a level for them. A listed state needn't be the defect's stable one anywhere in the gap, and at a high charge may include carriers that the host traps beside it. The supercell has 54 atoms, and its images lie 10.4 Å apart. There, at one mean-value k-point, away from Γ, VASP relaxed 103 defect structures with PBEsol, and then, with r²SCAN+rVV10, each defect's best at each charge that it held. A relaxation stops, often at its first step in the second functional, once it is predicted to gain under 4 meV more in the first or 8 meV in the second, and that gain is counted. One that runs out of steps may have up to 50 meV left. The size correction (after Kumagai and Oba) uses a static permittivity of 13.6 to 17.4 by axis.", "A limit is the Fermi level at which the first of these native defects costs nothing, and says nothing of whether a dopant dissolves or is shallow.", "The remaining notes are on the crystal's structure and ground state.", "The gap in r²SCAN+rVV10 is typically 20 to 30% too narrow, by our tests."], "values": {"host_band_gap_eV": 1.78, "p_type_limit_above_valence_band_eV": -0.43, "n_type_limit_below_conduction_band_eV": -0.01, "growth_for_these_limits": "the best for each doping"}, "structure": {"cell": {"a": 13.5, "b": 10.442, "c": 6.806, "beta": 90.48}, "sites": [["Sr", "4e", 0, 0.0982, 0.25], ["Sr", "8f", 0.1221, 0.3704, 0.5381], ["Al", "8f", 0.205, 0.1234, 0.9189], ["As", "8f", 0.116, 0.3245, 0.0245], ["As", "8f", 0.159, 0.0822, 0.5741]], "relaxed_in": "r²SCAN+rVV10", "starting_structure": "a calculated one from the Materials Project"}, "ground_state": {"method": "r²SCAN+rVV10", "program": "our DFT code", "energy_above_hull_meV_per_atom": 0, "magnetic_order": "none"}, "notes_on_the_results": {"notes": ["Aligned by the mean electrostatic potential, HSE06's valence-band top lies 0.19 eV below r²SCAN+rVV10's, and its conduction-band bottom 0.12 eV above r²SCAN+rVV10's, whose gap is 1.46 eV with the supercell's settings. The chemical potentials are bounded by the crystal's competing phases, calculated in our DFT code with r²SCAN+rVV10 at 0 K. Any lower form of its own formula is ignored.", "p-type limit: −0.43 eV, counted from the valence-band top into the gap, and so inside the band. Only with the Fermi level there would interstitial Al (3+) and As on Al (2+) cost nothing. This is in the growth that favours p-type doping most, with chemical potentials, counted from the elements at 0 K, of −2.20 eV for Sr, −1.22 eV for Al and −0.37 eV for As, in equilibrium with solid Sr₃AlAs₃ from the Materials Project.", "In that growth, with the Fermi level at the valence-band top, the formation energies, in the order in which the donors would pin it, are 1.28 eV for interstitial Al (3+), 0.85 eV for As on Al (2+), 1.99 eV for the As vacancy (3+), 2.24 eV for interstitial As (3+), 4.40 eV for Sr on As (5+), 3.80 eV for Sr on As (4+, spin 1/2), 1.91 eV for interstitial As (2+, spin 1/2), 0.97 eV for As on Al (+, spin 1/2), 1.96 eV for the As vacancy (2+, spin 1/2), 2.07 eV for interstitial Al (2+, spin 1/2), 2.21 eV for interstitial Sr (2+), 3.54 eV for Sr on As (3+), 1.19 eV for interstitial As (+), 1.74 eV for Al on Sr (+), 1.76 eV for As on Sr (+), 2.10 eV for the As vacancy (+), 4.35 eV for Sr on As (2+, spin 1/2), 3.68 eV for interstitial Sr (+, spin 1/2) and 5.97 eV for Sr on As (+). Where a defect costs more at a greater charge, by these energies it never takes that charge with the Fermi level in the gap. Interstitial Al (3+) has 4 As at 2.50 to 2.57 Å.", "n-type limit: −0.01 eV, counted from the conduction-band bottom into the gap, and so inside the band. Only with the Fermi level there would the Sr vacancy (2−) and the Al vacancy (3−) cost nothing. By HSE06's edges that is too near the edge to tell whether n-type doping is hindered. This is in the growth that favours n-type doping most, with chemical potentials, counted from the elements at 0 K, of −1.55 eV for Sr, 0.00 eV for Al and −1.48 eV for As, in equilibrium with elemental Al.", "In that growth, with the Fermi level at the conduction-band bottom, the formation energies, in the order in which the acceptors would pin it, are 0.02 eV for the Sr vacancy (2−), 0.03 eV for the Al vacancy (3−), 0.93 eV for Al on As (2−), 1.06 eV for the Al vacancy (2−, spin 1/2), 2.15 eV for the As vacancy (4−, spin 1/2), 1.98 eV for the As vacancy (3−), 2.00 eV for As on Sr (3−), 3.59 eV for As on Sr (5−), 2.74 eV for interstitial As (3−), 1.87 eV for the As vacancy (2−, spin 1/2), 2.51 eV for interstitial As (2−, spin 1/2), 1.31 eV for Al on As (−, spin 1/2), 2.64 eV for As on Sr (2−, spin 1/2), 1.65 eV for the As vacancy (−), 1.75 eV for interstitial As (−), 5.83 eV for Sr on As (3−), 5.21 eV for Sr on As (2−, spin 1/2), 2.98 eV for As on Sr (−) and 5.29 eV for Sr on As (−, spin 1). Where a defect costs more at a greater charge, by these energies it never takes that charge with the Fermi level in the gap. Around the Sr vacancy (2−), its 6 nearest As (at first 3.06 to 3.53 Å away) move by up to 0.2 Å outwards and 0.1 Å inwards, and its nearest Al (at first 3.54 Å away) moves about 0.1 Å inwards.", "As on Sr (3+) and As on Sr (2+) are left out, since each doesn't hold that charge here, and takes electrons from the valence band or from distant atoms. As on Sr (4−) is left out, since it doesn't hold that charge here, and gives electrons to the conduction band or to distant atoms. Whether a defect holds a charge was tested only in PBEsol or r²SCAN, so a state that is left out might be held with the Fermi level between r²SCAN's band edge and HSE06's. Both limits lie beyond r²SCAN's own band edges, so such a state could pin the Fermi level sooner. A hole or an electron in a wide orbital that is made of a band's own states is taken to move with that band's edge from r²SCAN to HSE06. The formation energies above include that change, which is 0.12 eV for interstitial Sr (+, spin 1/2), 0.12 eV for Sr on As (−, spin 1) and 0.24 eV for Sr on As (3−)."]}, "run_times": {"this_property": ["Our DFT code, r²SCAN single point (18 atoms, 24 k-points): 7 s on 4 vCPUs (AMD EPYC).", "Our DFT code, r²SCAN single point (18 atoms, 90 k-points): 14 s on 16 vCPUs (AMD EPYC).", "Our DFT code, r²SCAN single point with band energies (18 atoms, 24 k-points, bands at 64 k-points): 16 s on 16 vCPUs (AMD EPYC).", "Our DFT code, r²SCAN single point with band energies, 2 runs (18 atoms): 12 s (24 k-points, bands at 5 k-points) and 27 s (50 k-points, bands at 4 k-points) on 4 vCPUs (AMD EPYC).", "Our DFT code, HSE06 single point with band energies (18 atoms, 36 k-points, bands at 1 k-point): 2.2 min on 32 vCPUs (AMD EPYC).", "Our DFT code, r²SCAN DFPT Γ-point phonons, permittivity and Born charges with their ground state (18 atoms, 30 k-points, further k-points of its own for the field's response): 7.4 min on 16 vCPUs (Intel Xeon).", "pydefect, finite-size charge corrections, 144 runs: 1 to 3 s each on 4 vCPUs, summing to 5.3 min.", "Its runs, timed or not, include those on the perfect crystal, and any on an element, but not those behind its hull of competing phases."]}}